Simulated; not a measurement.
{"formula": "C13H18N2O", "space_group": "P2_1", "property": "refractive index and optical absorption", "method": {"name": "r²SCAN+rVV10 by independent particles, moved to HSE06's gap, without excitons, local fields, phonons or spin–orbit coupling", "program": "dft", "known_error": "In our tests on three crystals of molecules or rare-gas atoms the refractive index was 6 to 9% too high, partly because their relaxed cells are denser than the measured ones."}, "notes": ["The onsets rest on HSE06's gap, which is too narrow in such crystals, and leave out excitons, which lower a real edge and so take back much of that error, or reverse it. In our two tests, that gap lay 0.3 and 0.4 eV above the measured edge of absorption.", "Coordinates of k are in the reciprocal axes of the conventional cell.", "The remaining notes are on the crystal's structure and ground state.", "In a crystal of molecules, the gap in r²SCAN+rVV10 was typically 35 to 45% narrower than by G₀W₀ in our tests."], "structure": {"cell": {"a": 5.859, "b": 6.782, "c": 13.863, "beta": 95.72}, "sites": [["C", "2a", 0.0135, -0.0046, 0.141], ["C", "2a", 0.0467, 0.5, 0.7526], ["C", "2a", 0.068, 0.8617, 0.4121], ["C", "2a", 0.1034, 0.3237, 0.3075], ["C", "2a", 0.1262, 0.8922, 0.3177], ["C", "2a", 0.178, 0.8859, 0.9155], ["C", "2a", 0.2008, 0.5202, 0.9284], ["C", "2a", 0.216, 0.7653, 0.4809], ["C", "2a", 0.2926, 0.9494, 0.8264], ["C", "2a", 0.3048, 0.7902, 0.7491], ["C", "2a", 0.338, 0.8244, 0.2941], ["C", "2a", 0.4277, 0.6985, 0.4566], ["C", "2a", 0.4878, 0.7289, 0.3635], ["H", "2a", -0.007, 0.8717, 0.8987], ["H", "2a", 0.0957, 0.4155, 0.5687], ["H", "2a", 0.0788, 0.8496, 0.1248], ["H", "2a", 0.0516, 0.4511, 0.3485], ["H", "2a", 0.1464, 0.1041, 0.1301], ["H", "2a", 0.166, 0.7402, 0.5532], ["H", "2a", 0.1783, 0.3813, 0.2433], ["H", "2a", 0.2004, 0.0791, 0.7959], ["H", "2a", 0.2088, 0.4191, 0.7521], ["H", "2a", 0.2062, 1.0007, 0.9705], ["H", "2a", 0.2394, 0.2474, 0.3523], ["H", "2a", 0.3791, 0.8581, 0.6875], ["H", "2a", 0.3887, 0.8445, 0.2216], ["H", "2a", 0.3472, 0.1782, 0.6555], ["H", "2a", 0.4253, 0.675, 0.7761], ["H", "2a", 0.4241, 0.7142, 0.9963], ["H", "2a", 0.4682, 0.9985, 0.8489], ["H", "2a", 0.4558, 0.1221, 0.4903], ["O", "2a", 0.3125, 0.3718, 0.9565], ["N", "2a", 0.0909, 0.6938, 0.7133], ["N", "2a", 0.2683, 0.702, 0.9571]], "relaxed_in": "r²SCAN+rVV10", "starting_structure": "a measured one from the Crystallography Open Database"}, "values": {"refractive_index_at_long_wavelengths": 1.7, "electronic_permittivity": 2.89, "refractive_index_at_589_nm": 1.73, "refractive_index_at_589_nm_by_polarisation": {"along b": 1.7, "at 37° from a": 1.74, "at 43° from c": 1.75}, "birefringence_at_long_wavelengths": 0.043, "birefringence_at_589_nm": 0.048, "abbe_number": 35, "onset_of_direct_absorption_at_1_per_μm_eV": 4.54, "onset_above_band_gap_eV": 0.1, "onset_of_direct_absorption_at_10_per_μm_eV": 5.77, "direct_absorption_at_589_nm_per_μm": 0, "efficiency_of_an_ideal_solar_cell_0.5_μm_thick_by_direct_absorption_percent": 0.0}, "ground_state": {"method": "r²SCAN+rVV10", "program": "dft", "energy_above_hull_meV_per_atom": 138, "magnetic_order": "none"}, "notes_on_the_results": {"notes": ["Every transition is moved up by 1.04 eV, which makes the least direct gap 4.45 eV, as in HSE06. That is also its band gap.", "The transition across r²SCAN+rVV10's least direct gap, at a point near k = (0.37, 0, −0.54), is weak: its Kane energy 2|p|²/m is 0.01 eV, as a mean over polarisations. The first transition at that point whose mean Kane energy is 1 eV or more lies 1.56 eV higher.", "The polarisations' onsets lie close together: their spread, from where one reaches 1 per μm to where all do, is 0.04 eV.", "Up to 11 eV, the mean ε₂, smoothed by 0.1 eV, has peaks of 0.34 at 4.7 eV and 5.5 at 6.2 eV.", "The remaining notes are on the crystal's structure and ground state.", "Its volume ends 5% smaller than in the measured structure from which it began. The calculation leaves out thermal and zero-point expansion."]}, "run_times": {"this_property": ["HSE06 single point with band energies (68 atoms, 18 k-points, bands at 7 k-points): 58 s on 16 vCPUs (Intel Xeon).", "r²SCAN+rVV10 single point with independent-particle optics (68 atoms, 32 k-points, 232 bands, k·p interpolation between the k-points): 55 s on 16 vCPUs (Intel Xeon).", "r²SCAN+rVV10 single point with independent-particle optics (68 atoms, 32 k-points, 1 k-point for the optics, 90 empty bands): 21 s on 16 vCPUs (AMD EPYC).", "Together these used 36 vCPU-minutes."]}}